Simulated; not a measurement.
{"title": "CH₃F breaking its C–F bond, on bare InP(110)", "sort": "an etchant's dissociation", "process": "chemical etching, by neutral molecules or atoms in a vacuum, with no ions, light or solvent", "equation": "the surface + CH₃F(g) → CH₃ (on 1 P) + F (on 1 In)", "notation": "A star marks an atom that is bound to the rest of the solid, a dot a dangling bond, and (g) one molecule or atom in the gas.", "surface": "bare InP(110).", "molecules": ["CH₃F, fluoromethane"], "series": [{"series": "A molecule breaks one of its bonds on a bare surface (the surface: bare InP(110))", "what_changes": "the etchant", "here": "CH₃F"}, {"series": "A molecule breaks one of its bonds on a bare surface (the etchant: CH₃F)", "what_changes": "the surface and its site", "here": "bare InP(110)"}], "method": {"slab": "The slab was cut from the bulk crystal, with 5 atomic layers and a bare, relaxed back. The lowest 2 are held. For this record DFT relaxed all but the 24 held atoms of the slab's 60 (In₃₀P₃₀), in a periodic cell of 12.49 by 11.77 Å at 90° (1.47 nm²) that is 25 Å high.", "dft": "Plane-wave PAW DFT, with a cutoff of 570 eV (around which the plane waves fade out), a 2×2 mesh of k-points shifted from Γ by 0.5 and 0.5 of a step, Gaussian smearing of 0.01 eV and a dipole correction. Each gas is one molecule in a box, at the same cutoff. Structures were converged on r²SCAN+rVV10's own forces, to 0.03 eV/Å unless a doubt says otherwise, by our optimiser, in which a learned potential only chooses the next point. Each energy is then a single point with a search for lower electronic states, magnetic ones included. The values in HSE06-D3(BJ), rev-vdW-DF2, RPBE and ωB97M-V are such single points on r²SCAN+rVV10's structures, and not those methods' own minima or saddles. RPBE has no dispersion term, so can put a state that dispersion binds, as it does a large adsorbed molecule, far too high.", "search": "Paths were searched with the potential PET-MAD (PET-MAD-S 1.6, learned from r²SCAN without spin), with D3(BJ) added. From 4 choices of reacting atoms it relaxed 103 poses with the bonds half made, tried to climb from 16 of them to saddles, and drove the bonds from 10 other starts, and found 26 paths, repeats included. The choices were of these sorts: with only F drawn to In; with F drawn to In and C to P; with F drawn to In and C to In. 5 of the lowest paths were then tried in DFT. The record gives one that runs downhill from the gas if there is one, and otherwise the lowest, preferring those without side reactions. Each saddle has a negative curvature in DFT, and was followed down on both sides. A lower path, or another reaction altogether, may exist. Any barrier between the gas and the path's start wasn't searched for in DFT. Beside those counts, a second search from 37 new starts, with another learned potential, offered DFT two further paths. The path that is given came from it. The lowest product was sought from poses of the whole gas, and then by 438 relaxations in another learned potential, with the fragments set down at random sites or as in like cases' products. DFT relaxed 3 of the forms that those searches gave. The times that are listed leave out those searches' runs on the potentials.", "zero_point_terms": "They are harmonic, from the vibrations of 10 atoms at and around the reacting bonds, with all the others held.", "warnings": "The optimiser's points go through the program's interface for dynamics, which can warn of a trajectory's energy whenever the search jumps to an unrelated structure. A real change of electronic state at a given structure shows against its single point, and is then listed as a doubt."}, "known_errors": ["This sort of step hasn't been checked against measurements. Where 17 saddles from the same search were set against experiments, mostly for small molecules on silicon and metals, r²SCAN+rVV10's energy from the gas was off by 0.38 eV on average (70% of their mean size), and too low in 16.", "In a random 44 steps with a whole barrier, a harder search from another seed moved that by a mean 0.04 eV (3%), and lowered no highest saddle by over 0.05 eV, but in two it found only a barrier 0.3 or 0.5 eV (5 or 48%) higher. Of eight with a partial or stray path, it lowered one by 1.05 eV (75% of those barriers' mean). Of 11 with no barrier, it gave a saddle in one. ", "Energies are electronic ones, extrapolated to no smearing, with no zero-point, thermal or entropy terms and no spin–orbit coupling. They hold for this slab and coverage, and the slab's size wasn't varied for this case.", "The usual search tries only some starts, at nearby pairs of sites, so for a dissociation it can miss a much easier route, such as an attack from another side or by a farther atom."], "reacting_bonds": {"mechanism_searched": "One C–F bond parts. The halves were drawn towards open atoms of the surface, but are free to end anywhere, or to part further.", "site_and_mechanism": "with only F drawn to In", "bonds_to_break": ["F65–C61"], "pairs_that_the_search_drew_together": ["In49–F65"]}, "outcome": "One saddle was found on the path. The lowest product found with no other bond of the gas parted is another form of CH₃ (on 1 P) + F (on 1 In).", "values": [{"quantity": "barrier", "definition": "The energy of the saddle less that of the path's start.", "eV": {"r²SCAN+rVV10": 0.64, "HSE06-D3(BJ)": 0.83, "rev-vdW-DF2": 0.63, "RPBE": 0.84, "ωB97M-V": 0.89}, "agreement": "The slab's 4 methods with dispersion span 0.26 eV, or 41% of r²SCAN+rVV10's value.", "zero_point_term_to_add_eV": {"r²SCAN+rVV10": -0.04}}, {"quantity": "saddle's energy from the gas", "definition": "The energy of the saddle less that of the reactants apart. It's negative where the saddle lies below the gas's level.", "eV": {"r²SCAN+rVV10": 0.16, "HSE06-D3(BJ)": 0.39, "rev-vdW-DF2": 0.27, "RPBE": 0.84, "ωB97M-V": 0.38}, "agreement": "The slab's 4 methods with dispersion agree on the sign, and span 0.23 eV, or 144% of r²SCAN+rVV10's value. RPBE, without dispersion, has the same sign as r²SCAN+rVV10.", "zero_point_term_to_add_eV": {"r²SCAN+rVV10": 0.0}}, {"quantity": "reverse barrier", "definition": "The energy of the saddle less that of the path's end.", "eV": {"r²SCAN+rVV10": 1.8, "HSE06-D3(BJ)": 1.95, "rev-vdW-DF2": 1.74, "RPBE": 1.9, "ωB97M-V": 1.96}, "agreement": "The slab's 4 methods with dispersion span 0.22 eV, or 12% of r²SCAN+rVV10's value.", "zero_point_term_to_add_eV": {"r²SCAN+rVV10": 0.0}}, {"quantity": "adsorption energy", "definition": "The energy of the path's start less that of the reactants apart. It's negative where the gas binds, before it reacts. Only places near the reacting sites were searched.", "eV": {"r²SCAN+rVV10": -0.49, "HSE06-D3(BJ)": -0.44, "rev-vdW-DF2": -0.36, "RPBE": 0.0, "ωB97M-V": -0.51}, "agreement": "The slab's 4 methods with dispersion agree on the sign, and span 0.15 eV, or 31% of r²SCAN+rVV10's value.", "zero_point_term_to_add_eV": {"r²SCAN+rVV10": 0.04}}, {"quantity": "reaction energy", "definition": "The energy of the path's end less that of the reactants apart. It's negative where the step releases energy. The product is the minimum in which this path ends, and may not be the lowest.", "eV": {"r²SCAN+rVV10": -1.64, "HSE06-D3(BJ)": -1.57, "rev-vdW-DF2": -1.47, "RPBE": -1.05, "ωB97M-V": -1.57}, "agreement": "The slab's 4 methods with dispersion agree on the sign, and span 0.17 eV, or 10% of r²SCAN+rVV10's value. RPBE, without dispersion, has the same sign as r²SCAN+rVV10.", "zero_point_term_to_add_eV": {"r²SCAN+rVV10": 0.0}}, {"quantity": "reaction energy to the lowest product found", "definition": "The energy of the same bond's splitting, to the lowest product of a separate search over sites and conformers, which a learned potential proposed and DFT relaxed. No path to that product was calculated. This case's series take this value. In it C61 is bonded to H64, H63, H62 and P55; F65 is bonded to In49.", "eV": {"r²SCAN+rVV10": -1.7, "HSE06-D3(BJ)": -1.64, "rev-vdW-DF2": -1.52, "RPBE": -1.15, "ωB97M-V": -1.67}, "agreement": "The slab's 4 methods with dispersion agree on the sign, and span 0.18 eV, or 11% of r²SCAN+rVV10's value. RPBE, without dispersion, has the same sign as r²SCAN+rVV10."}], "rate_constants": {"about": "log₁₀ of rates in s⁻¹ over one saddle at one site, by harmonic transition-state theory. Each takes its method's energies, and r²SCAN+rVV10's quantum vibrations of the atoms that the zero-point terms cover, with those under 50 cm⁻¹ raised to that. The spread is that of the methods with dispersion. It isn't the whole error, since tunnelling, other paths, anharmonic motion and the other atoms' entropy are left out. None is given where a barrier is too low for the theory, or from a molecule that the method binds by under 3kT. They haven't been checked against measurements, and aren't rates of growth or etching.", "tables": [{"of": "From the gas over the saddle. It's for a free site and an ideal gas at 1 Torr, and holds while adsorbed molecules mostly desorb again. None is given where they would mostly fill the site.", "rates": [{"celsius": 25, "log10_per_second": {"r²SCAN+rVV10": -1.2, "HSE06-D3(BJ)": -5.2, "rev-vdW-DF2": -3.1, "RPBE": -12.9, "ωB97M-V": -5.1}, "spread_in_decades": 4.0}, {"celsius": 250, "log10_per_second": {"r²SCAN+rVV10": 0.1, "HSE06-D3(BJ)": -2.2, "rev-vdW-DF2": -1.0, "RPBE": -6.5, "ωB97M-V": -2.1}, "spread_in_decades": 2.3}, {"celsius": 600, "log10_per_second": {"r²SCAN+rVV10": 1.0, "HSE06-D3(BJ)": -0.3, "rev-vdW-DF2": 0.4, "RPBE": -2.9, "ωB97M-V": -0.3}, "spread_in_decades": 1.3}]}, {"of": "From the path's start over the saddle. The molecule can desorb instead, so this doesn't rank gases by how readily they react.", "rates": [{"celsius": 25, "log10_per_second": {"r²SCAN+rVV10": 1.2, "HSE06-D3(BJ)": -1.9, "rev-vdW-DF2": 1.5, "RPBE": null, "ωB97M-V": -3.0}, "spread_in_decades": 4.5}, {"celsius": 250, "log10_per_second": {"r²SCAN+rVV10": 5.6, "HSE06-D3(BJ)": 3.8, "rev-vdW-DF2": 5.7, "RPBE": null, "ωB97M-V": 3.2}, "spread_in_decades": 2.5}, {"celsius": 600, "log10_per_second": {"r²SCAN+rVV10": 7.9, "HSE06-D3(BJ)": 6.9, "rev-vdW-DF2": 8.0, "RPBE": null, "ωB97M-V": 6.5}, "spread_in_decades": 1.5}]}, {"of": "Backwards from the path's end over the saddle.", "rates": [{"celsius": 25, "log10_per_second": {"r²SCAN+rVV10": -18.1, "HSE06-D3(BJ)": -20.7, "rev-vdW-DF2": -17.1, "RPBE": -19.8, "ωB97M-V": -20.8}, "spread_in_decades": 3.7}, {"celsius": 250, "log10_per_second": {"r²SCAN+rVV10": -5.0, "HSE06-D3(BJ)": -6.4, "rev-vdW-DF2": -4.4, "RPBE": -5.9, "ωB97M-V": -6.5}, "spread_in_decades": 2.1}, {"celsius": 600, "log10_per_second": {"r²SCAN+rVV10": 2.1, "HSE06-D3(BJ)": 1.2, "rev-vdW-DF2": 2.4, "RPBE": 1.5, "ωB97M-V": 1.2}, "spread_in_decades": 1.2}]}]}, "states": {"about": "All of these are r²SCAN+rVV10's, unless a key names another method. An atom's number is its place in the cell, and a bonded neighbour is any atom within about 1.3 times the sum of the covalent radii, which at a saddle can be a mere contact. Energies count from the surface before the step, with any arriving gas far away. An imaginary wavenumber is from DFT's curvature along a direction that the optimiser's model gave, so its size is a lower limit. Stiff vibrations are the harmonic ones above 1300 cm⁻¹, of the atoms around the reacting bonds alone. A slab's gap and edges are those of the whole thin slab at its k-points, surface states and underside included, so they aren't the material's own. Those points omit Γ, so they can overstate even the slab's gap, and serve only to compare states. Where a molecule has no bound empty level, its LUMO is a state of its box. The dipole is the whole cell's, and is positive where its positive end is on top.", "in_order": [{"state": "the surface before the step", "is": "a minimum", "bonded_neighbours_Å": {"In49": "P59 2.51, P55 2.51, P43 2.52"}, "bader_charges_e": {"In49": 0.87}, "gap_eV": {"r²SCAN+rVV10": 1.87, "HSE06-D3(BJ)": 2.25}, "band_edges_from_the_vacuum_eV": {"r²SCAN+rVV10": {"highest_filled": -5.66, "lowest_empty": -3.79}, "HSE06-D3(BJ)": {"highest_filled": -5.86, "lowest_empty": -3.61}}, "dipole_e_Å": 0.0}, {"state": "the arriving gas", "is": "a molecule of CH₃F", "lengths_Å": {"F65–C61": 1.39}, "stiff_vibrations_per_cm": [1481, 1491, 1491, 3025, 3110, 3112], "bonded_neighbours_Å": {"C61": "H63 1.09, H64 1.09, H62 1.09, F65 1.39", "F65": "C61 1.39"}, "bader_charges_e": {"C61": 0.62, "F65": -0.67}, "homo_lumo_gap_eV": {"r²SCAN+rVV10": 8.36, "HSE06-D3(BJ)": 9.09}}, {"state": "the path's start", "is": "a minimum", "energy_eV": -0.49, "lengths_Å": {"F65–C61": 1.42, "In49–F65": 2.42}, "stiff_vibrations_per_cm": [1461, 1474, 1481, 3051, 3160, 3166], "bonded_neighbours_Å": {"In49": "F65 2.42, P55 2.51, P59 2.52, P43 2.53", "C61": "H64 1.09, H63 1.09, H62 1.09, F65 1.42", "F65": "C61 1.42, In49 2.42"}, "bader_charges_e": {"In49": 0.99, "C61": 0.52, "F65": -0.69, "sum over the atoms from the gas": -0.02}, "gap_eV": {"r²SCAN+rVV10": 1.88, "HSE06-D3(BJ)": 2.26}, "dipole_e_Å": 0.31}, {"state": "the saddle", "is": "a saddle", "energy_eV": 0.16, "lengths_Å": {"F65–C61": 1.81, "In49–F65": 2.15}, "imaginary_wavenumber_per_cm": 503, "stiff_vibrations_per_cm": [1359, 1397, 3116, 3311, 3316], "bonded_neighbours_Å": {"In49": "F65 2.15, P55 2.52, P59 2.54, P43 2.59", "C61": "H64 1.07, H62 1.08, H63 1.08", "F65": "In49 2.15"}, "bader_charges_e": {"In49": 1.11, "C61": 0.14, "F65": -0.66, "sum over the atoms from the gas": -0.25}, "gap_eV": {"r²SCAN+rVV10": 1.88, "HSE06-D3(BJ)": 2.27}, "dipole_e_Å": 0.02}, {"state": "the path's end", "is": "a minimum", "energy_eV": -1.64, "lengths_Å": {"F65–C61": 3.07, "In49–F65": 2.01}, "stiff_vibrations_per_cm": [1322, 1452, 1470, 2979, 3081, 3115], "bonded_neighbours_Å": {"In49": "F65 2.01, P55 2.55, P59 2.56, P43 2.59", "C61": "H63 1.09, H62 1.09, H64 1.10, P60 1.85", "F65": "In49 2.01"}, "bader_charges_e": {"In49": 1.21, "C61": -0.55, "F65": -0.78, "sum over the atoms from the gas": -1.13}, "gap_eV": {"r²SCAN+rVV10": 1.85, "HSE06-D3(BJ)": 2.25}, "dipole_e_Å": -0.08, "other_bonds_since_the_reactants": "P60–C61 formed"}]}, "structures": {"about": "Positions in Å of the reacting groups and the atoms that hold them, with the vacuum along +z. The minima and saddles are r²SCAN+rVV10's. The slab is periodic in its plane, so two bonded atoms may be printed a cell apart.", "the path's start": "P43 4.16 -1.46 12.49; In49 4.19 0.39 14.22; P55 6.26 1.70 14.76; P59 2.09 1.65 14.79; P60 2.06 -4.27 14.76; C61 3.74 -1.81 16.95; H62 2.73 -1.71 16.58; H63 3.81 -1.56 18.01; H64 4.14 -2.80 16.74; F65 4.55 -0.87 16.25", "the saddle": "P43 4.15 -1.42 12.54; In49 4.17 0.36 14.41; P55 6.27 1.71 14.80; P59 2.06 1.71 14.79; P60 2.10 -4.36 14.66; C61 3.09 -2.34 15.79; H62 2.28 -1.79 15.34; H63 2.97 -2.70 16.80; H64 3.91 -2.70 15.20; F65 4.02 -0.85 16.19", "the path's end": "P43 4.17 -1.41 12.49; In49 4.17 0.23 14.49; P55 6.23 1.69 14.81; P59 2.09 1.69 14.82; P60 2.07 -4.48 14.48; C61 1.98 -3.38 15.96; H62 1.03 -2.84 15.94; H63 2.00 -3.99 16.87; H64 2.81 -2.67 15.97; F65 4.14 -1.20 15.91"}, "run_times": ["search for the step's paths with the learned potential PET-MAD and D3(BJ) (65 atoms): 1,089 s on 16 vCPUs (AMD EPYC).", "starts for a second search with the learned potential PET-MAD and D3(BJ) (65 atoms): 135 s on 8 vCPUs (Intel Xeon).", "searches for saddles and their ends with a learned potential, and not DFT (65 atoms): 101 s on one shared H100.", "single points on a second search's paths with the learned potential PET-MAD and D3(BJ) (65 atoms): 35 s on 4 vCPUs (Intel Xeon).", "r²SCAN+rVV10 relaxation, with the learned potential PET-MAD choosing the steps, 6 runs (60 to 65 atoms): 49 to 201 s each on 16 vCPUs (AMD EPYC, AMD EPYC 9755, Intel Xeon 6975P-C).", "r²SCAN+rVV10 single point, with a search for lower electronic states, 9 runs (60 to 65 atoms): 73 to 270 s each on 16 vCPUs (AMD EPYC, AMD EPYC 9755, Intel Xeon, Intel Xeon 6975P-C).", "r²SCAN+rVV10 relaxation of a molecule in the DFT code, with the learned potential PET-MAD choosing the steps (5 atoms): 12 s on 8 vCPUs (AMD EPYC).", "r²SCAN+rVV10 single point of a molecule in the DFT code, with a search for lower electronic states (5 atoms): 22 s on 8 vCPUs (AMD EPYC).", "r²SCAN+rVV10 search for saddles and their ends in the DFT code, with the learned potential PET-MAD choosing the steps (65 atoms): 1,484 s on 16 vCPUs (AMD EPYC).", "rev-vdW-DF2 single point, with a search for lower electronic states, 2 runs (60 to 65 atoms): 58 to 152 s each on 16 vCPUs (AMD EPYC, AMD EPYC 9755).", "RPBE single point, with a search for lower electronic states, 2 runs (60 to 65 atoms): 44 to 131 s each on 16 vCPUs (AMD EPYC, AMD EPYC 9755).", "HSE06-D3(BJ) single point, with a search for lower electronic states, 2 runs (60 to 65 atoms): 21 to 26 s each on one H100.", "ωB97M-V single point, with a search for lower electronic states (65 atoms): 84 s on one H100.", "rev-vdW-DF2 single point of a molecule in the DFT code, with a search for lower electronic states (5 atoms): 15 s on 8 vCPUs (AMD EPYC).", "RPBE single point of a molecule in the DFT code, with a search for lower electronic states (5 atoms): 9 s on 8 vCPUs (AMD EPYC).", "HSE06-D3(BJ) single point of a molecule in the DFT code, with a search for lower electronic states (5 atoms): 16 s on 8 vCPUs (AMD EPYC).", "ωB97M-V single point of a molecule in the DFT code, with a search for lower electronic states (5 atoms): 39 s on 8 vCPUs (AMD EPYC).", "ωB97M-V single point, with a search for lower electronic states (60 atoms): 61 s on one H200.", "rev-vdW-DF2 single points on 3 structures in the DFT code, with a search for lower electronic states (65 atoms): 292 s on 16 vCPUs (Intel Xeon).", "RPBE single points on 3 structures in the DFT code, with a search for lower electronic states (65 atoms): 269 s on 16 vCPUs (AMD EPYC).", "HSE06-D3(BJ) single points on 3 structures in the DFT code, with a search for lower electronic states (65 atoms): 64 s on one H100.", "ωB97M-V single points on 3 structures in the DFT code, with a search for lower electronic states (65 atoms): 215 s on one H100.", "r²SCAN+rVV10 force constants by finite differences in the DFT code, 4 runs (60 to 65 atoms): 731 to 1,941 s each on 16 vCPUs (AMD EPYC 9755, Intel Xeon 6975P-C).", "r²SCAN+rVV10 force constants by finite differences in the DFT code (5 atoms): 70 s on 8 vCPUs (AMD EPYC)."]}